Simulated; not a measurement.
{"material": "amorphous SiO₂/largely crystalline HfO₂ with an oxide layer of Hg", "family": "dipole layers between amorphous silica and largely crystalline hafnia", "design": {"dopant": "Hg", "codopant": null, "share": 50}, "added_cations_1e14_per_cm2": {"Hg": 7.26}, "method": "Learned potentials made this structure. NEP89 quenched the two films, and PET-MAD relaxed them, and then, with every mass set to 25 u, melted the middle of the stack at 5000 K, held it at 3200 K for 4.5 ps, cooled it to 1400 K in 9 ps and then to 100 K, and relaxed it. r²SCAN at 500 eV (PAW, Γ point, dipole correction) then relaxed it for up to 12 steps, towards 0.12 eV/Å. Atoms tagged 0 stayed where the potentials put them, and those tagged 2 moved as one body. The undoped stacks' and crystalline oxides' values were calculated beforehand in the DFT code, with the same PAW files. A threshold shift is the vacuum step of a blank, which is the same stack with a layer of HfO₂, less this stack's.", "check_against_measurements": "This method missed its check: for six elements, differences between mean shifts were 0.32 V off, where 0.25 was allowed and predicting no change gives 0.44. That supports a large change's direction, and not its size. The other quantities are unchecked. No measured shift was compared for Hg.", "limits": "There is no silicon channel, gate metal or fixed charge, and the layer was put at the interface by hand. The potentials have no explicit long-range electrostatics. PET-MAD's energies favour large dipoles more than r²SCAN's do, so it probably exaggerates differences between layers. The slab's free faces can set its gap. The melt's height is fixed by an assumed volume for each oxide, which the added thickness mostly repeats.", "note": "This is one small glass. Its step scatters from glass to glass by 0.6 to 1.2 V, depending on the layer, so only the mean of many is a prediction. A state's shares are as the DFT code divides it among the atoms, and another division would give other shares.", "zero_of_the_shifts": "The blank only adds HfO₂ to HfO₂, which should shift nothing, yet its vacuum step lies 0.26 ± 0.05 V from that of the stack with no layer, for an unknown cause. So the zero of these shifts is unsure by about that much, and those from the blank were mostly more negative than the measured ones.", "r2SCAN": {"vacuum_step_hafnia_less_silica_eV": -0.454, "slab_gap_eV": 1.745, "highest_filled_state_shares": {"O": 0.89, "Si": 0.0, "Hf": 0.05, "Hg": 0.06}, "lowest_empty_state_shares": {"O": 0.52, "Si": 0.01, "Hf": 0.02, "Hg": 0.45}, "threshold_shift_V": -1.248, "largest_force_left_eV_per_angstrom": 0.1, "dopants": {"Hg": {"effective_coordination_number": 2.49, "oxygen_bond_angstrom": 2.086, "share_of_its_oxygens_on_Si": 0.35, "share_of_its_oxygens_on_Hf": 0.59}}, "Si_O_Si_bridges": 43, "oxygens_on_one_Si": 10, "O_O_bonds": 0}, "structure_from_the_learned_potentials": {"cell_angstrom": [10.5, 10.5, 29.0], "elements": "O O O O O Si Si Si Si O Si Si O O O O O O O O Si Si O O Si Si O O O O Si O O Si Si O O Si O O Si Si Si Si O Si O O O O O O Si Si O O O Si O O O O O Si O O O O O Si O O Hf O Hf Hf Hf Hf O O O O O O O O O O O Hf O O O O O O O O O O O O O O Hf Hf Hf O O O O O Hf Hf Hf O O O O O Hf Hf Hf Hf Hf Hf O Hf O Hf Hf O O O O O Hf Hf O O Hf O O O O Hg O Hg O Hg Hg Hg O Hg Hg O Hg O O O", "tags": "0110100111100100111001010110001111000011111110111000011100000000001110012211112111212112212221211212122112122121212112121221222211221111212221121111111111111111", "positions_angstrom": [[1.5, 6.109, 8.6], [0.419, 1.381, 11.704], [7.942, 10.174, 14.821], [9.453, 1.032, 5.273], [9.853, 9.488, 11.817], [4.208, 8.184, 6.278], [9.647, 2.476, 6.068], [2.608, 0.455, 14.079], [9.865, 7.876, 11.531], [4.196, 9.393, 10.855], [8.097, 4.494, 9.464], [3.072, 6.487, 8.466], [7.533, 4.379, 7.969], [1.115, 0.078, 16.636], [8.498, 3.562, 5.654], [2.8, 2.696, 7.592], [2.32, 1.494, 9.941], [2.006, 2.071, 17.873], [5.808, 7.409, 11.498], [9.347, 2.106, 7.631], [7.524, 4.675, 6.383], [1.383, 1.716, 16.384], [7.769, 8.031, 7.711], [2.848, 1.022, 12.572], [6.704, 9.218, 7.741], [10.457, 6.482, 8.856], [8.369, 7.38, 11.895], [3.265, 4.152, 5.508], [8.193, 6.123, 5.998], [9.105, 8.671, 5.471], [1.957, 1.896, 11.487], [6.434, 2.937, 12.46], [9.311, 0.482, 9.735], [7.148, 2.051, 11.323], [9.963, 10.041, 5.784], [0.976, 9.902, 5.265], [5.645, 8.907, 6.556], [2.952, 1.328, 8.456], [6.077, 0.967, 10.725], [2.012, 3.465, 11.719], [7.074, 6.442, 11.663], [4.259, 7.758, 11.147], [9.636, 0.516, 11.299], [6.398, 4.084, 13.628], [9.608, 5.139, 9.273], [2.338, 2.895, 6.035], [8.345, 1.182, 12.02], [3.746, 6.811, 9.902], [7.24, 5.563, 10.32], [3.351, 7.867, 7.631], [0.69, 3.065, 5.903], [9.98, 10.101, 7.406], [4.397, 5.188, 6.146], [5.152, 10.379, 9.924], [6.006, 9.212, 9.191], [6.965, 5.48, 12.966], [5.934, 4.643, 5.943], [2.359, 10.478, 5.88], [3.961, 5.355, 7.714], [3.424, 9.337, 5.458], [2.252, 0.192, 7.512], [2.692, 1.472, 5.285], [4.458, 0.77, 8.72], [8.807, 7.499, 6.604], [10.143, 7.243, 7.468], [4.354, 6.725, 5.531], [10.254, 7.608, 9.995], [3.713, 10.103, 14.927], [7.863, 3.044, 10.206], [9.003, 0.622, 8.188], [7.481, 0.161, 7.758], [3.352, 7.205, 12.377], [3.895, 5.043, 23.306], [5.045, 3.292, 23.731], [8.035, 8.558, 19.628], [5.518, 3.411, 18.451], [0.118, 6.711, 18.319], [0.143, 10.097, 18.508], [10.295, 3.302, 23.735], [1.479, 10.333, 19.977], [3.918, 10.232, 19.737], [1.514, 3.269, 20.062], [2.603, 3.3, 23.682], [6.799, 5.071, 18.094], [5.366, 5.043, 21.917], [7.388, 3.622, 14.859], [9.245, 6.765, 19.808], [5.364, 8.545, 21.915], [10.292, 10.301, 23.73], [2.666, 8.894, 16.229], [7.85, 10.299, 23.681], [7.892, 8.549, 21.723], [5.366, 1.546, 21.912], [1.408, 9.796, 14.128], [2.6, 10.297, 23.678], [9.268, 3.291, 19.922], [0.198, 2.799, 16.335], [2.644, 1.552, 21.723], [9.806, 1.413, 18.298], [2.642, 8.55, 21.718], [6.677, 8.552, 18.092], [5.042, 10.296, 23.728], [5.04, 6.794, 23.73], [4.288, 5.007, 17.952], [5.523, 6.75, 18.188], [1.23, 10.302, 22.205], [3.055, 1.569, 19.597], [7.893, 5.048, 21.726], [10.291, 6.798, 23.731], [4.009, 8.397, 17.603], [7.848, 6.802, 23.681], [5.955, 6.813, 16.096], [6.484, 3.296, 22.206], [8.224, 1.505, 19.673], [1.234, 3.302, 22.207], [7.241, 2.195, 17.893], [9.469, 4.942, 18.066], [7.895, 1.551, 21.724], [6.836, 10.387, 20.082], [7.852, 3.299, 23.682], [2.874, 5.077, 19.557], [3.893, 8.545, 23.304], [9.143, 8.548, 23.309], [8.123, 5.023, 19.637], [6.48, 6.795, 22.206], [9.146, 5.048, 23.31], [2.599, 6.8, 23.674], [3.898, 1.545, 23.306], [1.469, 6.825, 20.035], [0.224, 3.343, 18.42], [6.481, 10.297, 22.205], [0.115, 8.55, 21.919], [4.571, 1.657, 18.024], [6.722, 3.294, 20.087], [9.965, 6.554, 16.2], [6.713, 6.793, 20.012], [9.147, 1.551, 23.31], [2.91, 8.512, 19.573], [0.116, 1.554, 21.919], [2.644, 5.045, 21.721], [1.229, 6.799, 22.202], [9.449, 8.541, 18.058], [4.036, 6.837, 19.69], [0.114, 5.05, 21.917], [0.464, 7.089, 12.408], [8.554, 5.031, 15.778], [4.869, 4.234, 14.109], [3.926, 5.821, 14.935], [1.463, 5.085, 18.132], [6.96, 8.42, 15.496], [0.169, 6.862, 14.358], [9.95, 10.05, 14.451], [2.227, 1.762, 15.0], [7.657, 1.238, 16.172], [2.684, 5.307, 12.04], [2.478, 7.16, 15.43], [5.56, 10.339, 18.026], [9.262, 10.196, 19.997], [1.5, 8.423, 17.99], [4.052, 3.343, 19.879]]}, "structure_after_r2SCAN": {"cell_angstrom": [10.5, 10.5, 29.0], "elements": "O O O O O Si Si Si Si O Si Si O O O O O O O O Si Si O O Si Si O O O O Si O O Si Si O O Si O O Si Si Si Si O Si O O O O O O Si Si O O O Si O O O O O Si O O O O O Si O O Hf O Hf Hf Hf Hf O O O O O O O O O O O Hf O O O O O O O O O O O O O O Hf Hf Hf O O O O O Hf Hf Hf O O O O O Hf Hf Hf Hf Hf Hf O Hf O Hf Hf O O O O O Hf Hf O O Hf O O O O Hg O Hg O Hg Hg Hg O Hg Hg O Hg O O O", "tags": "0110100111100100111001010110001111000011111110111000011100000000001110012211112111212112212221211212122112122121212112121221222211221111212221121111111111111111", "positions_angstrom": [[1.5, 6.109, 8.6], [0.317, 1.556, 11.618], [7.612, 10.631, 14.8], [9.453, 1.032, 5.273], [9.852, 9.597, 11.805], [4.208, 8.184, 6.278], [9.647, 2.476, 6.068], [2.297, 0.901, 14.113], [9.838, 7.994, 11.485], [4.169, 9.467, 10.838], [8.051, 4.586, 9.472], [3.072, 6.487, 8.466], [7.533, 4.379, 7.969], [0.476, 0.712, 16.467], [8.498, 3.562, 5.654], [2.8, 2.696, 7.592], [2.291, 1.501, 9.921], [1.499, 2.614, 17.749], [5.715, 7.475, 11.537], [9.347, 2.106, 7.631], [7.524, 4.675, 6.383], [0.882, 2.307, 16.246], [7.769, 8.031, 7.711], [2.692, 1.339, 12.599], [6.704, 9.218, 7.741], [10.467, 6.526, 8.874], [8.298, 7.558, 11.714], [3.265, 4.152, 5.508], [8.193, 6.123, 5.998], [9.105, 8.671, 5.471], [1.85, 2.068, 11.391], [6.319, 3.038, 12.478], [9.23, 0.517, 9.741], [7.078, 2.159, 11.357], [9.963, 10.041, 5.784], [0.976, 9.902, 5.265], [5.645, 8.907, 6.556], [2.952, 1.328, 8.456], [6.049, 1.045, 10.726], [1.889, 3.655, 11.407], [7.034, 6.572, 11.564], [4.19, 7.838, 11.132], [9.574, 0.612, 11.295], [6.201, 4.324, 13.505], [9.57, 5.223, 9.319], [2.338, 2.895, 6.035], [8.284, 1.276, 12.03], [3.742, 6.846, 9.895], [7.145, 5.708, 10.203], [3.351, 7.867, 7.631], [0.69, 3.065, 5.903], [9.98, 10.101, 7.406], [4.397, 5.188, 6.146], [5.165, 10.42, 9.929], [6.019, 9.24, 9.204], [7.039, 5.575, 12.838], [5.934, 4.643, 5.943], [2.359, 10.478, 5.88], [3.961, 5.355, 7.714], [3.424, 9.337, 5.458], [2.252, 0.192, 7.512], [2.692, 1.472, 5.285], [4.458, 0.77, 8.72], [8.807, 7.499, 6.604], [10.143, 7.243, 7.468], [4.354, 6.725, 5.531], [10.333, 7.692, 9.981], [3.377, 10.627, 15.041], [7.813, 3.175, 10.272], [9.003, 0.622, 8.188], [7.481, 0.161, 7.758], [3.2, 7.357, 12.321], [3.384, 5.661, 23.172], [4.534, 3.91, 23.597], [7.534, 9.184, 19.494], [5.017, 3.997, 18.324], [-0.388, 7.332, 18.227], [-0.356, 10.726, 18.367], [9.784, 3.92, 23.601], [0.983, 10.937, 19.832], [3.426, 10.821, 19.591], [1.019, 3.877, 19.92], [2.092, 3.917, 23.548], [6.313, 5.654, 17.956], [4.854, 5.661, 21.783], [6.966, 3.964, 14.904], [8.736, 7.371, 19.688], [4.853, 9.163, 21.781], [9.78, 10.918, 23.596], [2.226, 9.276, 16.099], [7.338, 10.917, 23.547], [7.38, 9.167, 21.589], [4.855, 2.164, 21.778], [1.123, 10.2, 14.149], [2.089, 10.914, 23.544], [8.774, 3.903, 19.788], [-0.23, 3.464, 16.183], [2.133, 2.169, 21.589], [9.286, 2.039, 18.15], [2.131, 9.168, 21.584], [6.19, 9.137, 17.941], [4.531, 10.913, 23.594], [4.528, 7.411, 23.596], [3.791, 5.609, 17.829], [5.022, 7.337, 18.099], [0.719, 10.919, 22.071], [2.562, 2.15, 19.473], [7.382, 5.665, 21.592], [9.78, 7.416, 23.597], [3.545, 8.907, 17.52], [7.337, 7.42, 23.547], [5.493, 7.354, 15.968], [5.972, 3.913, 22.071], [7.713, 2.116, 19.543], [0.722, 3.92, 22.073], [6.744, 2.782, 17.759], [8.979, 5.553, 17.947], [7.384, 2.169, 21.59], [6.327, 11.0, 19.929], [7.341, 3.917, 23.548], [2.379, 5.672, 19.429], [3.381, 9.162, 23.17], [8.632, 9.166, 23.175], [7.621, 5.623, 19.517], [5.968, 7.413, 22.072], [8.635, 5.666, 23.176], [2.087, 7.418, 23.54], [3.387, 2.163, 23.172], [0.96, 7.463, 19.894], [-0.262, 3.947, 18.298], [5.97, 10.914, 22.071], [-0.397, 9.168, 21.785], [4.073, 2.249, 17.901], [6.221, 3.902, 19.951], [9.407, 7.186, 16.102], [6.208, 7.402, 19.871], [8.635, 2.168, 23.176], [2.414, 9.109, 19.452], [-0.395, 2.172, 21.785], [2.132, 5.663, 21.587], [0.717, 7.417, 22.068], [8.961, 9.156, 17.94], [3.538, 7.422, 19.604], [-0.397, 5.667, 21.783], [0.336, 7.154, 12.435], [8.046, 5.488, 15.806], [4.65, 4.708, 13.712], [3.73, 6.262, 14.736], [0.965, 5.702, 18.012], [6.574, 8.924, 15.405], [-0.18, 7.161, 14.35], [9.624, 10.435, 14.484], [1.793, 2.259, 14.891], [7.243, 1.703, 16.122], [2.536, 5.45, 11.947], [2.214, 7.549, 15.299], [5.055, 10.922, 17.852], [8.765, 10.819, 19.854], [1.013, 9.028, 17.808], [3.549, 3.939, 19.741]]}, "run_times": ["melt and quench of 2 cells with the learned potential PET-MAD, 64 runs (160 atoms): 2,447 to 7,797 s each on 4 vCPUs (AMD EPYC, Intel Xeon).", "r²SCAN relaxation, 121 runs (160 atoms): 114 to 1,939 s each on 16 vCPUs (AMD EPYC, Intel Xeon).", "HSE06 single point, 3 runs (160 atoms): 553 to 1,151 s each on 16 vCPUs (AMD EPYC, Intel Xeon)."]}